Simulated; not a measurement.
{"material": "amorphous Cu₅₉B₂₁Pd₁₃Zr₇", "family": "amorphous metals", "design": {"base": "Cu", "second": "Zr", "second_percent": 7, "third": "Pd", "third_percent": 13, "fourth": "B", "fourth_percent": 21}, "nominal_atomic_percent": {"B": 21.0, "Cu": 59.0, "Pd": 13.0, "Zr": 7.0}, "method": "One cell of this glass, which learned potentials quenched from the melt and DFT then relaxed. One cell's values scatter about the glass's. So fast a quench leaves more disorder than a real glass has, and the composition may really crystallise or unmix. VASP then calculated the cells in r²SCAN at one k-point, without spin. A cell counts as relaxed if no force is over 0.15 eV/Å. For the moduli, our DFT code relaxed the atoms of this cell further, to a tolerance of 0.01 eV/Å, in r²SCAN at one k-point, at VASP's volume and with spin treated as in VASP. No atom moved by more than 0.04 Å. Our DFT code then relaxed the atoms again under each of six strains, at ±1%. A cell gives no moduli if an atom then moves by over 0.15 Å. One k-point is coarse for a metal, so a finer mesh could move the moduli either way. The moduli are Voigt's averages, an upper bound. Neighbours are counted within the mean of their solid-angle shells (but within 0.4 Å of the sum of their covalent radii for a pair of B or P with B, Si, P or Ge), and their means are over the atoms. The mean bond length averages each kind of bond's median. The formation energy is from the elements' crystals and molecules, whose runs had their own cutoff and k-meshes, with no correction.", "check_against_measurements": {"summary": "Against measurements on amorphous metals, this method's mean error, and its root-mean-square error in a change, were: density 3% high and 9% (31 cases); Young's modulus 9% low and 17% (58 cases, and 2 with no value). Over amorphous materials of all sorts, they were 1% high and 2% for 50 bond lengths, and 1% high and 13% for 53 coordination numbers. No formation energy or thermal conductivity was compared. Magnetisations were compared almost only for alloys rich in Fe, Co and Ni. The spins start parallel, so a dilute alloy can keep a moment here and really be no ferromagnet, as Co₄₅Y₅₅ did, with 0.12 T. Moduli for which DFT relaxed the atoms under strain, as here, weren't compared with measurements. In those that were, a learned potential proposed how the atoms shift, which relaxes them less fully, and so gives stiffer values. So this record's method is probably further below measured moduli, on average, than that comparison shows.", "properties": {"density": {"bar": "missed, with an error in a change of 9%, against a bar of 5.5% and 80% for predicting no change", "least_change_taken_as_resolved": "10%"}, "Young's modulus": {"bar": "unchecked", "least_change_taken_as_resolved": "22%"}}}, "atoms_in_the_cell": {"B": 21, "Cu": 59, "Pd": 13, "Zr": 7}, "density_g_per_cm3": 8.45, "youngs_modulus_gpa": 94.458, "mean_coordination": 11.74, "mean_bond_length_angstrom": 2.531, "formation_energy_ev_per_atom": -0.014, "bulk_modulus_gpa": 151.768, "shear_modulus_gpa": 33.825, "failures": [], "structure_from_the_learned_potential": {"cubic_cell_side_angstrom": 10.571, "positions_angstrom": {"B": [[7.033, 3.596, 0.402], [1.358, 5.598, 7.014], [3.168, 0.161, 8.927], [5.32, 7.078, 5.099], [10.309, 8.828, 4.916], [5.497, 4.18, 0.624], [4.976, 2.631, 7.285], [10.263, 3.003, 0.017], [1.87, 7.185, 7.76], [6.993, 5.251, 8.051], [10.336, 0.583, 8.418], [3.708, 2.29, 3.17], [0.179, 1.629, 9.692], [1.693, 8.079, 9.173], [2.804, 5.662, 7.939], [0.315, 10.4, 4.569], [0.982, 0.255, 3.055], [0.758, 7.989, 0.07], [8.983, 6.155, 2.411], [8.587, 4.529, 2.86], [1.587, 5.204, 5.31]], "Cu": [[0.7, 7.051, 5.52], [3.561, 0.83, 0.585], [4.357, 5.305, 1.983], [3.194, 6.754, 6.065], [1.931, 1.809, 2.159], [10.1, 4.625, 1.27], [5.131, 0.796, 2.764], [6.197, 4.007, 6.171], [3.644, 6.844, 9.333], [1.684, 1.418, 8.225], [0.07, 3.91, 5.975], [9.365, 6.753, 0.218], [7.423, 9.702, 9.635], [5.961, 5.858, 9.901], [4.442, 5.058, 4.705], [10.462, 0.942, 1.098], [7.051, 8.324, 5.621], [9.261, 7.949, 6.484], [8.701, 10.313, 5.154], [3.883, 2.278, 9.141], [2.127, 6.211, 3.592], [3.661, 4.581, 10.035], [10.188, 8.081, 8.763], [7.573, 0.986, 3.285], [4.745, 5.07, 7.815], [1.794, 2.859, 10.343], [7.68, 2.115, 5.354], [3.634, 8.746, 7.743], [9.829, 5.731, 7.533], [1.726, 8.763, 3.871], [1.047, 10.103, 9.674], [0.141, 7.275, 2.178], [5.625, 9.862, 0.844], [8.336, 3.72, 7.293], [6.093, 9.578, 7.376], [5.305, 0.322, 9.24], [3.747, 9.317, 2.366], [5.517, 7.18, 7.161], [7.62, 6.05, 6.266], [7.345, 5.524, 1.314], [9.598, 9.217, 0.31], [10.499, 5.176, 3.753], [3.898, 3.031, 1.312], [10.561, 3.343, 8.4], [1.938, 4.555, 1.6], [6.609, 1.379, 7.339], [8.587, 4.585, 9.675], [8.444, 4.305, 4.861], [7.393, 7.976, 0.689], [7.876, 0.104, 1.179], [5.063, 7.445, 1.09], [1.391, 9.515, 1.495], [9.696, 1.675, 6.701], [9.009, 7.357, 4.111], [5.592, 8.26, 9.402], [4.245, 7.221, 3.398], [3.006, 0.4, 4.025], [6.154, 0.186, 5.152], [6.016, 1.786, 0.603]], "Pd": [[4.319, 9.006, 5.23], [6.724, 6.095, 3.823], [1.423, 1.497, 5.613], [8.529, 2.654, 1.518], [2.232, 3.6, 4.025], [9.58, 9.647, 2.863], [2.495, 7.068, 1.218], [4.657, 2.329, 5.02], [8.703, 10.087, 7.647], [3.355, 9.146, 10.277], [6.252, 3.404, 8.944], [7.815, 7.172, 8.596], [3.872, 0.646, 6.995]], "Zr": [[2.738, 3.571, 6.878], [6.238, 3.439, 2.993], [8.377, 1.693, 9.471], [6.621, 8.873, 3.135], [10.106, 2.21, 3.739], [1.044, 5.636, 9.625], [1.177, 9.582, 6.806]]}}, "structure_relaxed_by_dft": {"cubic_cell_side_angstrom": 10.564, "positions_angstrom": {"B": [[6.292, 3.678, 0.543], [1.382, 5.577, 6.974], [3.177, 0.243, 9.03], [5.457, 7.137, 5.142], [10.34, 8.831, 4.876], [5.34, 4.97, 1.037], [4.893, 2.642, 7.332], [10.115, 3.015, 10.466], [1.884, 7.164, 7.686], [7.147, 5.073, 8.05], [10.278, 0.451, 8.471], [3.813, 2.314, 2.978], [0.106, 1.646, 9.602], [1.648, 8.147, 9.004], [2.852, 5.638, 7.897], [0.342, 10.361, 4.506], [0.94, 0.462, 3.017], [1.142, 8.17, 0.06], [8.918, 6.146, 2.426], [8.641, 4.489, 2.863], [1.42, 5.175, 5.267]], "Cu": [[0.687, 7.073, 5.526], [3.637, 0.811, 0.795], [4.028, 5.161, 2.538], [3.144, 6.831, 5.972], [1.924, 2.034, 2.107], [10.015, 4.683, 1.164], [5.216, 0.756, 2.785], [6.267, 3.641, 6.178], [3.742, 6.838, 9.276], [1.618, 1.448, 8.116], [0.007, 3.806, 5.882], [9.11, 6.735, 10.425], [7.746, 9.179, 9.866], [6.039, 5.731, 9.789], [4.693, 5.128, 5.033], [10.432, 1.088, 1.1], [7.039, 8.362, 5.82], [9.264, 7.935, 6.437], [8.659, 10.212, 5.11], [3.874, 2.239, 9.221], [1.996, 6.261, 3.573], [3.522, 4.592, 9.823], [10.048, 8.296, 8.785], [7.591, 1.045, 3.279], [4.813, 4.956, 7.674], [1.717, 2.896, 10.275], [7.932, 1.991, 5.452], [3.443, 8.789, 7.725], [9.788, 5.689, 7.437], [1.81, 8.737, 3.892], [1.159, 10.215, 9.703], [0.13, 7.131, 1.796], [5.763, 9.63, 0.876], [8.406, 3.6, 7.267], [5.956, 9.556, 7.499], [5.381, 0.279, 9.368], [3.89, 9.155, 2.319], [5.272, 7.232, 7.22], [7.072, 5.918, 6.152], [7.434, 5.391, 1.232], [9.894, 9.188, 0.444], [10.416, 5.239, 3.753], [4.045, 3.183, 1.129], [0.092, 3.433, 8.357], [1.864, 4.567, 1.502], [6.513, 1.354, 7.337], [8.652, 4.481, 9.567], [8.35, 4.334, 4.871], [8.056, 7.929, 1.603], [7.936, 0.049, 1.184], [5.33, 7.092, 1.283], [1.562, 9.677, 1.578], [9.919, 1.587, 6.752], [9.022, 7.503, 4.013], [5.659, 8.18, 9.51], [4.176, 7.218, 3.596], [2.993, 0.379, 3.628], [6.171, 0.301, 5.231], [6.064, 1.651, 0.694]], "Pd": [[4.301, 9.141, 5.241], [6.785, 6.213, 3.629], [1.511, 1.422, 5.36], [8.344, 2.762, 1.406], [2.377, 3.725, 3.989], [9.644, 9.759, 2.852], [2.633, 7.035, 1.23], [4.493, 2.265, 4.979], [8.518, 10.085, 7.609], [3.401, 9.142, 10.258], [6.273, 3.258, 8.991], [7.723, 7.109, 8.312], [3.854, 0.66, 7.091]], "Zr": [[2.705, 3.546, 6.786], [6.171, 3.463, 3.08], [8.312, 1.52, 9.437], [6.482, 9.004, 3.356], [10.024, 2.379, 3.611], [1.025, 5.821, 9.607], [0.981, 9.615, 6.811]]}}, "run_times": ["tight r²SCAN relaxation in our DFT code, 6 runs (100 atoms): 21 to 67 s each on 16 vCPUs (AMD EPYC, Intel Xeon).", "r²SCAN relaxations in our DFT code at a strain of each sign, 25 runs (100 atoms): 46 to 192 s each on 16 vCPUs (AMD EPYC, Intel Xeon)."]}